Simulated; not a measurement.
{"material": "amorphous Sn₆₂Zn₂₄Hf₁₄ oxide", "nominal_atomic_percent": {"Hf": 5.07, "O": 63.77, "Sn": 22.46, "Zn": 8.7}, "how_its_cells_were_made": "The learned potential PET-MAD-S 1.6 cooled 6 melts of about 100 atoms (starting temperature 3100 to 3600 K) at 68 to 80 K/ps, with its pressure corrected to DFT's, to 45% of their starting temperature, and then to 300 K in a few ps. VASP, in r²SCAN+rVV10 without spin, then relaxed each glass's atoms and volume at 0 K. Springs kept the hot anions from pairing. So fast a quench leaves more disorder than a real glass has, and the composition may really crystallise or unmix.", "cell": "Number 2 of 6. One cell's values scatter about the glass's.", "atoms_in_the_cell": {"Hf": 5, "O": 65, "Sn": 23, "Zn": 9}, "structure": {"method": "A learned potential's quench, last relaxed in r²SCAN+rVV10 by our DFT code.", "cubic_cell_side_angstrom": 10.826, "positions_angstrom": {"Hf": [[6.97, 9.69, 9.22], [10.08, 4.01, 7.56], [4.78, 2.32, 5.86], [2.29, 10.22, 4.71], [6.73, 2.72, 8.53]], "O": [[1.0, 5.14, 7.59], [9.96, 6.29, 3.79], [0.67, 10.59, 6.13], [1.71, 7.13, 2.33], [5.58, 8.41, 5.21], [8.7, 2.84, 8.34], [6.69, 6.57, 6.89], [4.04, 3.82, 9.25], [5.94, 7.75, 9.23], [9.75, 4.4, 1.68], [4.17, 0.92, 1.39], [1.51, 5.52, 5.09], [4.64, 3.72, 1.66], [2.45, 3.85, 3.54], [9.39, 0.47, 3.13], [6.4, 3.3, 6.67], [0.65, 9.15, 3.58], [6.66, 4.81, 9.1], [6.39, 2.8, 10.61], [2.81, 8.15, 4.67], [10.3, 4.82, 9.83], [0.28, 8.5, 8.62], [8.87, 0.09, 6.07], [8.39, 8.5, 5.41], [5.2, 4.14, 4.74], [10.38, 2.8, 3.84], [1.31, 0.85, 3.78], [6.6, 5.4, 1.16], [6.93, 9.95, 3.42], [9.62, 2.07, 0.36], [9.38, 6.02, 7.9], [2.29, 6.35, 9.4], [3.51, 8.82, 7.57], [2.37, 0.32, 8.94], [10.14, 10.19, 0.8], [7.42, 0.78, 9.25], [1.87, 9.28, 0.45], [9.15, 8.31, 2.24], [4.36, 6.28, 0.28], [2.01, 4.38, 0.73], [4.95, 10.36, 9.84], [0.26, 2.43, 6.31], [3.13, 3.57, 6.4], [4.2, 1.94, 3.8], [6.04, 9.78, 7.32], [9.09, 4.26, 5.79], [3.9, 6.08, 6.71], [7.14, 9.33, 0.4], [4.03, 10.12, 3.61], [6.53, 7.52, 2.71], [0.24, 7.02, 0.22], [1.45, 1.93, 1.12], [5.09, 1.57, 7.81], [3.17, 0.65, 6.24], [7.45, 5.59, 4.14], [8.05, 6.96, 10.58], [4.6, 8.56, 1.47], [6.07, 0.86, 5.11], [7.46, 3.34, 2.96], [0.14, 7.82, 6.13], [0.67, 2.75, 8.91], [10.47, 0.12, 8.48], [8.4, 8.71, 8.23], [6.96, 0.92, 1.61], [4.36, 6.14, 3.39]], "Sn": [[7.62, 6.58, 8.66], [2.34, 6.32, 0.62], [10.28, 1.0, 4.84], [1.18, 1.21, 7.65], [0.35, 8.59, 1.61], [8.24, 7.42, 3.8], [4.09, 10.66, 7.99], [3.43, 5.11, 4.88], [6.17, 7.46, 0.68], [5.93, 4.73, 2.95], [5.05, 7.73, 7.06], [7.05, 9.99, 5.51], [0.34, 3.4, 0.14], [10.01, 9.27, 7.05], [5.27, 4.51, 10.67], [0.91, 7.27, 4.42], [2.92, 4.87, 8.03], [0.3, 6.58, 8.93], [5.5, 0.61, 3.08], [8.29, 10.15, 1.86], [9.15, 4.34, 3.68], [4.59, 8.15, 3.46], [3.06, 2.57, 2.17]], "Zn": [[9.32, 1.28, 9.46], [0.05, 0.93, 1.92], [3.63, 9.99, 0.57], [5.66, 1.05, 0.06], [7.98, 2.7, 1.21], [1.07, 3.55, 4.82], [7.15, 4.9, 6.0], [0.9, 9.92, 9.76], [9.34, 5.85, 0.57]]}}, "density": {"method": "The volume that VASP's r²SCAN+rVV10 gave after the learned potential's quench.", "known_error": "It was 4% from the measured density (root mean square) in 45 oxide glasses and dense films.", "g_per_cm3": 6.87}, "thermal_conductivity": {"method": "Calculated by the harmonic theory of Allen and Feldman, in r²SCAN+rVV10 without spin, by our plane-wave PAW DFT code. That relaxed the cell's atoms again at its volume, to 0.003 eV/Å, and found its force constants by perturbation theory, at 500 eV and Γ. They were interpolated to 4×4×4 wavevectors, with the long-ranged forces of the Born charges. A mode's diffusivity sums its couplings to the others by the heat flux, and we gave that sum's delta function a Gaussian's standard deviation of 1.1 meV, which is four spacings of the lower half of the modes. The modes have Bose–Einstein statistics, and the structure is frozen at every temperature. Anharmonicity, the long free paths of sound waves, any electrons' heat and a film's interfaces are left out.", "known_error": "It usually reads low, and it failed its check on films. For about 55 bulk oxide glasses at room temperature, it gave a median 0.8 of the measured value, and 0.65 to 1.1 for eight in ten. About a quarter of those were measured as diffusivities, which we multiplied by our own heat capacities. For 19 oxide and nitride films the median was 0.8 too, but that range was 0.5 to 1.6, and it predicted the changes between one laboratory's films no better than assuming none. In–Zn and In–Ga–Zn oxides read 0.45 to 0.75, and no oxide of Hf or Zr could be checked. Other temperatures are nearly unchecked, and the cold values can be much lower still, as Si₃N₄'s was at 100 K.", "at_300_k_w_per_m_k": 0.828, "along_x_y_and_z_at_300_k_w_per_m_k": [0.824, 0.862, 0.797], "by_temperature_w_per_m_k": {"100 K": 0.438, "150 K": 0.588, "200 K": 0.696, "250 K": 0.773, "300 K": 0.828, "400 K": 0.896, "500 K": 0.933, "600 K": 0.955}}, "dielectric_response": {"method": "Perturbation theory in r²SCAN+rVV10 by our DFT code, on a shifted 2×2×2 mesh, with the ions' part from the harmonic modes at Γ. One soft mode can dominate that part in a cell.", "known_error": "These weren't themselves checked against measurements. In 356 oxide cells both constants were a median 2% above those of a method in VASP, whose static constant erred by about 25% against measured oxides. That one was 1.6 to 1.8 times too high for five of nine films with much La or Zr, and only 0.4 to 0.6 of the four highest measured constants, those of Nb₂O₅, SrTa₂O₆, LaLuO₃ and a bismuth borate.", "electronic_dielectric_constant": 4.28, "static_dielectric_constant": 21.0, "mean_born_charges_e": {"Hf": 5.01, "O": -2.15, "Sn": 4.12, "Zn": 2.22}}, "run_times": ["r²SCAN+rVV10 relaxation, perturbation theory with a field and Allen–Feldman sums in our DFT code (102 atoms): 744 s on 16 vCPUs (AMD EPYC)."]}